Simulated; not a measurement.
{"what": "The passage of one Nb atom through graphene with a Stone–Wales defect.", "series": ["Metals through graphene with a Stone–Wales defect (the metal changes)", "Nb through openings in graphene (the opening changes)", "Nb through sheets with a Stone–Wales defect (the sheet changes)"], "method": "Plane-wave PAW DFT in our DFT code, with a smooth cutoff about 390 eV, Gaussian smearing of 0.05 eV, a dipole correction and a search for lower electronic states at each minimum and top. Structures, and every value that names no other method, are from r²SCAN+rVV10 on a shifted 2×2 k-mesh, at its own lattice constant. The values of HSE06+rVV10, rev-vdW-DF2, RPBE are single points at those structures, and not their own minima or saddles. HSE06's rVV10 has our DFT code's own fitted damping. RPBE has no dispersion. Each value under energies includes the change that r²SCAN+rVV10 gave on a shifted 4×4 k-mesh. The periodic cell is neutral, with one guest, and the sheet free-standing, with no substrate, metal film or field. Energies are static, with no zero-point or thermal terms, and with collinear spin and no spin–orbit coupling.", "search": "The learned potential PET-MAD-S 1.6 proposed the structures: it dropped the atom on up to ten spots of each face (or of one, where they're alike) and put it at 16 random places in the sheet, all within 2.5 Å of the defect's middle, and relaxed 12 ways through, of which 1 had its minima relaxed in DFT. The minima and tops given here were then relaxed in r²SCAN+rVV10, with every atom free and the cell fixed, the tops by a climbing elastic band. The atom was also dropped into the widest channel in r²SCAN+rVV10 itself. The path is the lowest over all those hops, which may be joined through copies by symmetry. Hops that looked far lower than the highest weren't climbed. No path was tried on which the atom stays behind in place of one of the sheet's, so a lower route may exist.", "lab_check": "The barriers are unchecked, as we found no measured one for a metal's passage through a known opening. Against related measurements, mostly on supported sheets or bulk crystals, r²SCAN+rVV10 missed two of our marks. Taking a top under the free atom's energy plus 0.3 eV as passable, it gave 4 of 5 reported outcomes (3 of them inferred with DFT's help), but not the only one that was blocked, Au at bilayer silica. For K on graphene it gave a binding 46% (0.46 eV) stronger, and a height just over 7% lower, than those on graphite, against marks of 25% and 7%. It met our marks on 6 bond lengths in graphene's holes (1.2% off on average; 4 are EXAFS fits of N-doped carbon powders) and on adatoms' sites and magnetism (5 of 6 right, but not Co's site).", "known_errors": "The search can miss a lower path or minimum. A second one, with other random starts and twice the effort, moved 5 of 58 random cases' barriers by over 0.1 eV: one down by 0.4 eV (53%), and four up by 8 to 14%. Another learned potential led DFT to a barrier over 0.1 eV lower in 2 of 27 (by 4 to 5%), and to such a deeper minimum in 1 of 28 (by 7% of its binding). Cells about twice as large moved 10 barriers by 0.05 eV on average (1.5% of their mean, but 45% of the smallest), and their binding energies by up to 7%, though the cases that depend most on the k-mesh weren't among them. In 4 cases VASP, on the same structures, differed by up to 0.02 eV in the barrier (at most 8%) and up to 0.13 eV in the binding energy (29% of that one).", "definitions": "A minimum counts if the guest has pulled none of the sheet's atoms from its place and lies within 3.3 Å of the defect's axis, or else only where no other was found. A landing is the lowest such one that an atom dropped from that side relaxed into, which can lie within the sheet, or at which the proposed paths stopped at over 0.5 Å from the middle on that side, if the way from there has the same top. A barrier is the path's top over that landing, so it leaves out the energy to get away again afterwards. The binding energy is the free atom's and the empty sheet's, less that of the deepest minimum that counts, which needn't lie on the path. A height is over the sheet's middle plane, as that lies about the atom. The solid metal is bcc Nb.", "empty_sheet": {"cell": "C72", "unstrained_lattice_constant_A": 2.455, "faces_are_alike": true, "widest_straight_channel_radius_to_the_nuclei_A": 1.5, "buckling_A": 1.22, "cell_moment_muB": {"r²SCAN+rVV10": 0.0, "HSE06+rVV10": 0.0, "rev-vdW-DF2": 0.0, "RPBE": 0.0}, "work_function_of_the_upper_face_eV": 4.31, "about": "This is the lowest form that was found from starts near the plain cut. One whose atoms have hopped to other sites could be lower.", "largest_move_as_the_opening_relaxed_A": 0.65}, "free_atom_moment_muB": {"r²SCAN+rVV10": 5.0, "HSE06+rVV10": 5.0, "rev-vdW-DF2": 5.0, "RPBE": 5.0}, "outcome": "In its deepest minimum the guest has opened a bond of the sheet, and pushed one C 2.0 Å from its site. That minimum still counts, as each atom keeps at least half of its bonds.", "energies": {"barrier_from_above_eV": {"r²SCAN+rVV10": 3.65, "HSE06+rVV10": 3.74, "rev-vdW-DF2": 3.52, "RPBE": 3.51}, "binding_energy_eV": {"r²SCAN+rVV10": 3.17, "HSE06+rVV10": 3.01, "rev-vdW-DF2": 3.68, "RPBE": 2.8}, "top_over_the_free_atom_eV": {"r²SCAN+rVV10": 0.48, "HSE06+rVV10": 0.73, "rev-vdW-DF2": -0.16, "RPBE": 0.72}, "deepest_minimum_over_the_solid_metal_eV": {"r²SCAN+rVV10": 3.59}, "top_over_the_solid_metal_eV": {"r²SCAN+rVV10": 7.24}, "deepest_minimum_over_an_adatom_on_the_perfect_sheet_eV": {"r²SCAN+rVV10": -1.93, "HSE06+rVV10": -1.81, "rev-vdW-DF2": -2.21, "RPBE": -2.07}, "top_over_an_adatom_on_the_perfect_sheet_eV": {"r²SCAN+rVV10": 1.72, "HSE06+rVV10": 1.93, "rev-vdW-DF2": 1.31, "RPBE": 1.45}}, "agreement": {"barrier_from_above": "The 4 functionals span 0.23 eV (6% of r²SCAN+rVV10's value), and agree on the sign.", "binding_energy": "The 4 functionals span 0.88 eV (28% of r²SCAN+rVV10's value), and agree on the sign.", "top_over_the_free_atom": "The 4 functionals span 0.89 eV (185% of r²SCAN+rVV10's value), and differ in sign."}, "rates": {"about": "log₁₀ of the passages a second of an atom at the upper landing, by Arrhenius's law with an assumed, and not calculated, attempt frequency of 10¹³ per second. It leaves out getting away on the far side, and the atom's leaving by easier ways.", "at_100_C": {"r²SCAN+rVV10": -36.3, "HSE06+rVV10": -37.5, "rev-vdW-DF2": -34.5, "RPBE": -34.4, "spread_in_decades": 3.1}, "at_400_C": {"r²SCAN+rVV10": -14.3, "HSE06+rVV10": -15.0, "rev-vdW-DF2": -13.4, "RPBE": -13.3, "spread_in_decades": 1.7}}, "landing_from_above": {"height_A": 1.39, "nearest_neighbours_A": {"C": [2.01, 2.01, 2.04, 2.04]}, "guest_hirshfeld_moment_muB": 0.43, "guest_bader_charge_e": 1.6, "sheet_bonds_opened": ["C–C from 1.47 to 2.52 Å", "C–C from 1.47 to 2.52 Å"], "largest_move_of_a_sheet_atom_A": 1.99, "cell_moment_muB": {"r²SCAN+rVV10": 1.0, "HSE06+rVV10": 1.0, "rev-vdW-DF2": 0.98, "RPBE": 1.0}, "work_function_of_the_upper_face_eV": 4.15}, "top_of_the_path": {"height_A": -0.47, "nearest_neighbours_A": {"C": [1.98, 2.02, 2.06, 2.21, 2.3, 2.44, 2.54, 2.56]}, "guest_hirshfeld_moment_muB": 0.59, "guest_bader_charge_e": 1.81, "sheet_bonds_opened": ["C–C from 1.47 to 2.72 Å", "C–C from 1.45 to 3.17 Å"], "largest_move_of_a_sheet_atom_A": 1.5, "cell_moment_muB": {"r²SCAN+rVV10": 0.98, "HSE06+rVV10": 1.0, "rev-vdW-DF2": 0.0, "RPBE": 0.0}, "about_the_moments": "On the finer k-mesh r²SCAN+rVV10 gives the cell 0.72 μB, so these moments, and the splitting of any levels, come partly from the coarser one.", "work_function_of_the_upper_face_eV": 4.15, "energy_of_bending_the_sheet_alone_eV": 10.38}, "path": {"about": "From above to below, in r²SCAN+rVV10, without the finer mesh. Energies count from the landing from above, and the images' include the smearing's entropy.", "steps": [{"minimum_eV": 0.0, "height_A": 1.39, "nearest_neighbours_A": {"C": [2.01, 2.01, 2.04, 2.04]}}, {"hop": "a copy of another by symmetry", "top_eV": 2.82, "images_height_A": [1.39, 1.47, 1.5, 1.31, 1.2], "images_eV": [0.0, 1.45, 2.82, 2.5, 2.34], "images_cell_moment_muB": [1.0, 1.0, 1.0, 1.0, 1.0]}, {"minimum_eV": 2.34, "height_A": 1.2, "nearest_neighbours_A": {"C": [2.01, 2.02, 2.08, 2.26, 2.43, 2.47, 2.51]}}, {"hop": "a copy of another by symmetry", "top_eV": 3.66, "images_height_A": [1.2, 1.01, -0.47, -0.99, -1.42, -1.74, -1.71, -1.52], "images_eV": [2.34, 2.6, 3.65, 2.61, 2.43, 0.67, 0.64, 0.46], "images_cell_moment_muB": [1.0, 1.0, 1.0, 1.0, 1.0, 3.0, 1.0, 1.0]}, {"minimum_eV": 0.46, "height_A": -1.52, "nearest_neighbours_A": {"C": [2.09, 2.09, 2.3, 2.3, 2.3, 2.3]}}, {"hop": "not climbed, as it looked far lower than the highest"}, {"minimum_eV": 0.85, "height_A": -1.78, "nearest_neighbours_A": {"C": [2.27, 2.31, 2.34, 2.34, 2.36]}}, {"hop": "climbed", "top_eV": 2.01, "images_height_A": [-1.78, -1.65, -1.63, -1.75, -1.68, -1.53, -1.39], "images_eV": [0.85, 1.04, 1.07, 0.87, 2.01, 1.82, 0.0], "images_cell_moment_muB": [3.0, 3.0, 3.0, 3.0, 1.0, 1.0, 1.0], "its_dips_relaxed": [{"minimum_eV": 0.85, "height_A": -1.78, "nearest_neighbours_A": {"C": [2.27, 2.31, 2.34, 2.34, 2.36]}}]}, {"minimum_eV": 0.0, "height_A": -1.39, "nearest_neighbours_A": {"C": [2.01, 2.01, 2.04, 2.04]}}], "crosses_this_far_from_the_axis_A": 1.3}, "structures": {"about": "Cartesian positions in Å, from r²SCAN+rVV10, of the guest and of 24 of the sheet's atoms about its way.", "cell": [[14.728, 0.0, 0.0], [-7.364, 12.755, 0.0], [0.0, 0.0, 14.0]], "empty": ["C -0.31 -0.54 -0.22", "C 0.31 0.54 0.22", "C -1.68 2.41 0.21", "C -0.36 1.84 0.38", "C 1.77 -3.87 -0.25", "C 0.36 -1.84 -0.38", "C 1.68 -2.41 -0.21", "C 1.77 0.61 0.38", "C 2.93 -0.25 0.21", "C 0.72 2.67 0.61", "C 1.95 1.96 0.61", "C 0.66 4.04 0.56", "C 2.92 -1.69 0.00", "C 4.18 -2.41 0.00", "C 4.24 0.40 0.25", "C 3.17 2.60 0.56", "C 4.34 1.82 0.37", "C -3.17 -2.60 -0.55", "C -2.93 0.25 -0.21", "C -1.77 -0.61 -0.38", "C -2.92 1.69 0.00", "C -0.66 -4.04 -0.55", "C -1.95 -1.96 -0.61", "C -0.72 -2.67 -0.61"], "landing_from_above": ["Nb 1.03 -0.59 1.99", "C -0.94 -0.22 1.65", "C -0.27 0.93 1.64", "C -1.79 2.52 0.46", "C -0.49 2.03 0.79", "C 1.85 -3.93 0.05", "C 0.57 -1.94 0.57", "C 1.83 -2.53 0.30", "C 1.96 0.48 0.56", "C 3.10 -0.32 0.30", "C 0.69 2.61 0.29", "C 1.90 1.85 0.24", "C 0.65 3.94 -0.12", "C 3.06 -1.77 0.28", "C 4.29 -2.48 0.08", "C 4.33 0.36 0.04", "C 3.10 2.50 -0.11", "C 4.33 1.77 -0.11", "C -3.09 -2.54 -0.10", "C -3.08 0.29 0.47", "C -2.00 -0.58 0.80", "C -3.02 1.74 0.46", "C -0.62 -3.94 -0.10", "C -1.92 -1.90 0.31", "C -0.65 -2.58 0.26"], "top_of_the_path": ["Nb 1.26 -0.13 0.06", "C -0.65 -0.37 1.15", "C -0.12 0.84 1.62", "C -1.80 2.53 0.58", "C -0.54 2.06 1.00", "C 1.85 -3.94 -0.52", "C 0.55 -1.88 -0.76", "C 1.82 -2.52 -0.68", "C 1.33 0.84 1.78", "C 3.19 -0.35 -0.49", "C 0.64 2.77 0.76", "C 1.82 2.02 1.07", "C 0.63 4.04 0.26", "C 3.10 -1.77 -0.54", "C 4.31 -2.50 -0.34", "C 4.33 0.34 -0.05", "C 3.07 2.50 0.54", "C 4.29 1.75 0.28", "C -3.06 -2.53 -0.28", "C -3.01 0.28 0.39", "C -1.81 -0.57 0.43", "C -3.00 1.72 0.47", "C -0.62 -3.98 -0.54", "C -1.84 -1.87 -0.21", "C -0.64 -2.57 -0.56"]}, "run_times": ["relaxation with r²SCAN+rVV10 in our DFT code (2 atoms): 4 s on 8 vCPUs (AMD EPYC).", "starting structures, relaxed by the learned potential PET-MAD-S 1.6 (72 atoms): 119 s on 4 vCPUs (AMD EPYC).", "r²SCAN+rVV10 relaxations in our DFT code, with searches for lower electronic states, 13 runs (72 to 73 atoms): 77 to 535 s each on 16 vCPUs (AMD EPYC, Intel Xeon).", "a search for resting places and paths, by the learned potential PET-MAD-S 1.6 (73 atoms): 2,772 s on 8 vCPUs (AMD EPYC).", "r²SCAN+rVV10 climbing elastic band in our DFT code, with a search for lower electronic states at its top, 3 runs (73 atoms): 587 to 3,432 s each on 16 vCPUs (AMD EPYC, Intel Xeon).", "single points in our DFT code, with searches for lower electronic states, by r²SCAN+rVV10, rev-vdW-DF2, RPBE, 4 runs (1 to 73 atoms): 84 to 703 s each on 16 vCPUs (AMD EPYC, AMD EPYC 9755).", "HSE06+rVV10 single point in our DFT code, started from r²SCAN+rVV10's, with searches for lower electronic states, 2 runs (73 atoms): 25 to 36 s each on one H100.", "single points in our DFT code, with searches for lower electronic states, by r²SCAN+rVV10 (72 atoms): 220 s on 16 vCPUs (Intel Xeon).", "HSE06+rVV10 single point in our DFT code, started from r²SCAN+rVV10's, with searches for lower electronic states, 2 runs (1 to 72 atoms): 17 to 31 s each on one H200.", "r²SCAN+rVV10 relaxation of the solid metal in our DFT code (1 atoms): 16 s on 8 vCPUs (AMD EPYC)."]}